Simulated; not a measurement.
{"formula": "W2TeSe3", "space_group": "P3m1", "property": "large polarons", "method": {"name": "r²SCAN+rVV10, by Fröhlich's model and Feynman's solution of it, from the band masses, the Born charges and the vibrations at Γ, with the response to a field in r²SCAN", "program": "dft", "known_error": "In our tests on six simple semiconductors and halides, the electrons' coupling lay within 20% of the value that follows from measurements in five (listed by Devreese, arXiv:cond-mat/0004497) and was half of it in CuCl (whose measured phonon we took from memory), and holes, edges of d or f bands and compounds of Pb, Bi or Po weren't tested."}, "notes": ["Spin–orbit coupling is left out. Where an edge is made of the levels of W or Te or Se, other than s levels, it can change that carrier's mass severalfold, and the other values change with the mass.", "Masses are in electron masses, at the polar phonons' energy from each band edge, and α is the Fröhlich coupling. The model leaves out short-range forces, which can trap a carrier whatever its α.", "Here k is in the reciprocal vectors of the cell that is given.", "The remaining notes are on the crystal's structure and ground state.", "Without spin–orbit coupling, a narrow gap in r²SCAN+rVV10 of a compound of Sb, Te, Hg or Tl can be too wide as well as too narrow."], "caution": "Some of these results are doubtful; see the notes after them.", "structure": {"cell": {"a": 3.356, "c": 13.418}, "sites": [["W", "1a", 0, 0, 0], ["W", "1b", "1/3", "2/3", 0.4844], ["Te", "1a", 0, 0, 0.6248], ["Se", "1a", 0, 0, 0.3627], ["Se", "1b", "1/3", "2/3", 0.1227], ["Se", "1b", "1/3", "2/3", 0.8774]], "relaxed_in": "r²SCAN+rVV10", "starting_structure": "a calculated one from the Alexandria database"}, "values": {"electron_frohlich_coupling": null, "electron_polaron_binding_meV": null, "electron_polaron_mass_m_e": null, "hole_frohlich_coupling": 0.046, "hole_polaron_binding_meV": 1.1, "hole_polaron_mass_m_e": 0.97, "mean_longitudinal_polar_phonon_meV": 25}, "ground_state": {"method": "r²SCAN+rVV10", "program": "dft", "energy_above_hull_meV_per_atom": 32, "magnetic_order": "none"}, "notes_on_the_results": {"notes": ["ε∞ is 12.59 and ε₀ is 12.9, and 1/ε∞ − 1/ε₀, as a mean over directions, is 0.00196. The longitudinal polar modes that screen most lie between 18 and 30 meV.", "Electrons, at K: the conductivity mass is 0.50, and α uses ⟨√m⟩² = 0.68. Summed over the polar modes, α is 0.04, and with a mean phonon of 26 meV the length √(ħ/2mω) is 14.8 Å. The polaron is bound by 0.93 meV, and its mass is 0.50. With the band's anisotropy, the coupling is taken to add to the polaron's mass as α = 0.06 would in a round band. By direction and band, the masses run from about 0.31 to 14 or more, so one mass stands for them only roughly. None of these numbers for the electrons counts as a value, since in r²SCAN+rVV10 another valley at a point near k = (0.19, 0.19, 0), or a flat stretch of the band, lies within 0.05 eV of their edge, and the model leaves that out.", "Holes, at Γ: the conductivity mass is 0.97, and α uses ⟨√m⟩² = 0.99. Summed over the polar modes, α is 0.05, and with a mean phonon of 25 meV the length √(ħ/2mω) is 12.4 Å. The polaron is bound by 1.1 meV, and its mass is 0.97.", "With so narrow a calculated gap, ε∞ and a light band's mass can be far off, and the polarons' values with them.", "The remaining notes are on the crystal's structure and ground state.", "Learned potentials relaxed some other structures of this formula and put them higher, and DFT didn't calculate them, so one may still be lower."]}, "run_times": {"this_property": ["r²SCAN+rVV10 finite-difference Γ-point phonons with their ground state (6 atoms, 225 k-points): 58 s on 16 vCPUs (Intel Xeon).", "r²SCAN DFPT permittivity and Born charges with their ground state (6 atoms, 225 k-points, further k-points of its own for the field's response): 14 s on 16 vCPUs (AMD EPYC).", "r²SCAN+rVV10 single point with band energies, 6 runs (6 atoms, 225 k-points): from 8 s (bands at 1 k-point) to 17 s (bands at 71 k-points) on 4 vCPUs (Intel Xeon), summing to 65 s.", "Together these used 24 vCPU-minutes."]}}